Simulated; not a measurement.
{"formula": "Ca3PtBi2", "space_group": "Pnma", "property": "relaxed structure and formation energy", "method": {"name": "r²SCAN+rVV10", "program": "dft"}, "notes": ["A learned potential took the relaxation's first steps, and DFT finished it. No distortion of lower symmetry was looked for, except any that an order of spins or orbitals brings, so the crystal may be unstable against one.", "The values with spin–orbit coupling rest on a further run, with no atom moved. All the others leave it out. In our tests on four compounds of Pb, formation energies lay 0.12 eV per atom below measured enthalpies on average without the coupling, and 0.03 below with it.", "The hull is built from a list of measured and predicted phases of these elements, in the same method. Most of those were relaxed by a learned potential and then loosely by DFT, which in a few left the potential's cell as it was.", "In our tests the cohesive energies of 22 transition metals missed by 0.4 eV per atom on average, and a compound carries its elements' errors in proportion.", "Without spin–orbit coupling, which lowers free atoms of Tl, Pb, Bi and Po, the cohesive energy is too high.", "A label such as Ca1 counts that element's sites, in the structure's order.", "The formation energy is relative to fcc Ca, fcc Pt and rhombohedral Bi.", "Our list of phases has no other structure of this formula, so none was compared."], "caution": "Some of these results are doubtful; see the notes after them.", "values": {"formation_energy_eV_per_atom": -0.99, "energy_above_hull_meV_per_atom": 25, "cohesive_energy_eV_per_atom": 3.97, "band_gap_eV": 0.0, "states_at_fermi_level_per_eV_per_atom": 0.03, "unenhanced_sommerfeld_coefficient_mJ_per_K2_per_mol_of_atoms": 0.08, "density_g_per_cm3": 7.09, "volume_Å3_per_atom": 28.61, "magnetic_order": "none", "formation_energy_with_spin_orbit_eV_per_atom": -0.953, "band_gap_with_spin_orbit_eV": 0.0, "states_at_fermi_level_with_spin_orbit_per_eV_per_atom": 0.04, "dimensions_of_bonding": 3, "is_polar": false, "nearest_neighbours_Å": {"Pt–Bi": 2.81, "Ca–Pt": 3.0}, "neighbours": {"Ca1": "1 Pt at 3.00 Å and 5 Bi (2 at 3.22, 2 at 3.24 and 1 at 3.43 Å)", "Ca2": "2 Pt at 3.02 Å, 5 Bi at 3.21 to 3.63 Å and 5 Ca (1 at 3.46, 2 at 4.04 and 2 at 4.07 Å)", "Ca3": "3 Pt (2 at 3.14 and 1 at 3.15 Å), 5 Bi (1 at 3.23, 2 at 3.27 and 2 at 3.36 Å) and 5 Ca (1 at 3.46, 2 at 3.88 and 2 at 4.07 Å)", "Pt": "3 Bi (1 at 2.81 and 2 at 2.87 Å) and 6 Ca at 3.00 to 3.15 Å", "Bi1": "2 Pt at 2.87 Å (108° apart) and 7 Ca at 3.21 to 3.27 Å", "Bi2": "1 Pt at 2.81 Å and 8 Ca at 3.24 to 3.63 Å"}, "lowest_mixture_of_other_formulas": [{"formula": "Ca5Bi4", "space_group": "Cmce", "share_of_atoms": 0.75, "formation_energy_eV_per_atom": -1.022, "structure_is_from": "our own calculations"}, {"formula": "CaPt2", "space_group": "Fd-3m", "share_of_atoms": 0.25, "formation_energy_eV_per_atom": -0.994, "structure_is_from": "the Materials Project"}], "energy_above_that_mixture_meV_per_atom": 25}, "structure": {"cell": {"a": 12.503, "b": 4.626, "c": 11.874}, "sites": [["Ca", "4c", 0.0546, 0.25, 0.1235], ["Ca", "4c", 0.238, 0.25, 0.7977], ["Ca", "4c", 0.3834, 0.25, 0.0457], ["Pt", "4c", 0.1214, 0.25, 0.3666], ["Bi", "4c", -0.0003, 0.25, 0.6971], ["Bi", "4c", 0.3066, 0.25, 0.5008]], "relaxed_in": "r²SCAN+rVV10", "before_relaxation": {"source": "a calculated one from the Alexandria database", "space_group": "Pnma", "cell": {"a": 12.657, "b": 4.685, "c": 11.994}, "sites": [["Ca", "4c", 0.0557, 0.25, 0.123], ["Ca", "4c", 0.2389, 0.25, 0.7976], ["Ca", "4c", 0.3848, 0.25, 0.0452], ["Pt", "4c", 0.1209, 0.25, 0.3665], ["Bi", "4c", 0.0002, 0.25, 0.6987], ["Bi", "4c", 0.3059, 0.25, 0.5012]]}}, "notes_on_the_results": {"notes": ["The states at the Fermi level are averaged over about 0.1 eV. Its bands overlap so little that this average may be what gives it most of them, so they and the Sommerfeld coefficient are only rough.", "The relaxed crystal is itself among the listed phases, one from Alexandria.", "No moments survive from a start with parallel spins.", "Any gap is under 0.05 eV, as the valence and conduction bands touch or nearly do.", "With spin–orbit coupling it has no gap, as the valence and conduction bands overlap by at least 0.02 eV. Without it there is none, as they touch.", "Its bands, in r²SCAN+rVV10, touch or overlap only slightly, and that functional can close a real gap."], "on_the_method": {"known_error": "On compounds with a large volume per atom in our tests, it missed measured formation enthalpies by 0.06 eV per atom and volumes by 1.7% on average. Its competing phases and elements may have used any of our builds. Put on one zero, their energies agreed within 0.13 meV per atom in nine of ten, but about one magnetic run in fifty ended in another state."}}, "run_times": {"relaxation_and_ground_state": ["The learned potential PET-MAD, first guess at the structure, which DFT may not use (24 atoms): 11 s on 4 vCPUs (Intel Xeon).", "r²SCAN+rVV10 single point (24 atoms, 12 k-points, spin-polarised): 75 s on 4 vCPUs (Intel Xeon).", "r²SCAN+rVV10 single point, 3 runs (24 atoms): from 9 s (60 k-points, light settings) to 15 s (126 k-points) on 16 vCPUs (AMD EPYC), summing to 36 s.", "r²SCAN+rVV10 relaxation (24 atoms, 72 k-points, 5 steps): 25 s on 16 vCPUs (AMD EPYC).", "r²SCAN+rVV10 single point with band energies, 2 runs (24 atoms, 84 k-points): 24 s (bands at 21 k-points) and 44 s (bands at 104 k-points) on 16 vCPUs (AMD EPYC).", "r²SCAN+rVV10 single point with density of states (24 atoms, 32 k-points, 256-point k-mesh for the density of states): 36 s on 16 vCPUs (AMD EPYC).", "r²SCAN+rVV10+SOC single point with density of states (24 atoms, 32 k-points, 256-point k-mesh for the density of states): 24 min on 16 vCPUs (Intel Xeon).", "r²SCAN+rVV10+SOC single point with band energies (24 atoms, 32 k-points, bands at 15 k-points): 41 s on 16 vCPUs (AMD EPYC).", "Together these used 7.5 vCPU-hours."]}}